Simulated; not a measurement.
{"formula": "CdCON2H4Cl2", "space_group": "P-1", "property": "point defect", "of": {"defect": "S on N's site", "site": ["N", "2i", 0.4802, 0.0613, 0.8011]}, "method": {"name": "r²SCAN+rVV10 supercell at one k-point, searched from several starting structures in PBEsol, relaxed in VASP, given its energies by single points in our DFT code, corrected for its size, and set against HSE06's band edges", "program": "VASP 6.6.1 for the supercells' structures, with our DFT code for their energies, our DFT code for the band edges and the permittivity, and pydefect 0.10.1 for the correction", "known_error": "Twenty donors' levels were 0.15 eV from measured ones on average, but the seven deeper than 0.1 eV were 0.4 off and the worst 1.4; formation energies were 0.5 eV off for Schottky and Frenkel pairs, nearly all in halides, and a like calculation of neutral oxygen vacancies was 0.8 eV off. All those tests but the oxygen vacancies' had VASP's energies for the supercells, and not our DFT code's. The cells weren't relaxed again in our DFT code, which would usually change the energies only slightly. A capture's relaxation and emission peak are more sensitive to that."}, "notes": ["Charges from +1 to −1 were calculated, in a supercell of 88 atoms whose images lie 10.4 Å apart. There, at one mean-value k-point, away from Γ, VASP relaxed twelve defect structures with PBEsol, and then, with r²SCAN+rVV10, the best at each charge that the defect held. A relaxation stops, often at its first step in the second functional, once it is predicted to gain under 4 meV more in the first or 8 meV in the second, and that gain is counted. One that runs out of steps may have up to 50 meV left. The size correction (after Kumagai and Oba) uses a static permittivity of 4.6 to 6.9 by axis.", "The remaining notes are on the crystal's structure and ground state.", "The gap in r²SCAN+rVV10 is typically 20 to 30% too narrow, by our tests."], "caution": "Some of these results are doubtful; see the notes after them.", "structure": {"cell": {"a": 3.739, "b": 8.072, "c": 9.648, "alpha": 76.63, "beta": 85.81, "gamma": 83.45}, "sites": [["Cd", "2i", 0.2633, 0.3823, 0.1828], ["C", "2i", 0.3221, 0.9713, 0.3135], ["O", "2i", 0.2145, 0.1228, 0.3245], ["N", "2i", 0.2288, 0.8386, 0.4151], ["N", "2i", 0.4802, 0.0613, 0.8011], ["H", "2i", 0.0828, 0.8579, 0.5041], ["H", "2i", 0.3343, 0.7182, 0.4134], ["H", "2i", 0.3727, 0.182, 0.801], ["H", "2i", 0.3698, 0.964, 0.8697], ["Cl", "2i", 0.19, 0.695, 0.9894], ["Cl", "2i", 0.2933, 0.5015, 0.6816]], "relaxed_in": "r²SCAN+rVV10", "starting_structure": "a measured one from the Crystallography Open Database"}, "values": {"host_band_gap_eV": 5.25, "stable_charges": [1, -1], "transition_levels": [{"charges": "+1/-1", "above_valence_band_eV": 3.27, "below_conduction_band_eV": 1.99}], "formation_energy_with_fermi_level_at_valence_band_top_eV": {"+1": 0.43, "0": 4.14, "-1": 6.97}, "formation_energy_with_fermi_level_in_mid_gap_eV": 3.06, "growth_for_these_energies": {"chemical_potentials_from_elements_at_0_K_eV": {"S": -0.66, "N": 0.0}, "in_equilibrium_with": ["the phases into which the crystal would decompose, in its place", "solid NH₄Cl from the Materials Project", "solid Cd(NH₃)₂Cl₂ from the Materials Project", "solid NH₄CdCl₃ from the Materials Project", "solid CdS from the Materials Project"]}, "capture_of_a_carrier": {"charge_before": -1, "captures": "hole", "zero_phonon_line_eV": 2.83, "relaxation_energy_eV": null, "mean_phonon_energy_meV": null, "huang_rhys_factor": null, "classical_barrier_to_nonradiative_capture_eV": null, "emission_peak_if_radiative_eV": null, "emission_width_at_300_K_eV": null}}, "ground_state": {"method": "r²SCAN+rVV10", "program": "our DFT code", "energy_above_hull_meV_per_atom": 11, "magnetic_order": "none"}, "notes_on_the_results": {"notes": ["Aligned by the mean electrostatic potential, HSE06's valence-band top lies 0.66 eV below r²SCAN+rVV10's, and its conduction-band bottom 0.32 eV above r²SCAN+rVV10's, whose gap is 4.28 eV with the supercell's settings. Unless it is said below, a deep level stays put while those edges move, so its depth changes by that edge's shift.", "The formation energies and levels are from single points in our DFT code with r²SCAN+rVV10, at the same k-point, on the structures that VASP relaxed: the perfect cell's and the defect's at charges of +1, 0 and −1. The elements' energies are our DFT code's too, as the chemical potentials are. The structures, the spins, the orbitals that decide which states count and the relaxation that follows a capture are VASP's. So are r²SCAN's own gap and band edges above, and the energy by which the perfect crystal traps a carrier, which therefore compares only roughly with the energies here.", "The level (+1/−1) takes more than one electron at once (negative U), and there the charge 0 lies 0.44 eV higher.", "At a charge of +1, it has 2 H at 1.36 to 1.42 Å and 1 C at 1.87 Å, where N had 2 H at 1.01 Å and 1 C at 1.34 Å, and lies 0.5 Å off the site, and one H atom has moved 1.5 Å off its site. At a charge of −1, it has 1 H at 1.35 Å and 1 C at 1.76 Å, where N had 2 H at 1.01 Å and 1 C at 1.34 Å (of which 1 H is now 2.71 Å away), and one H atom has moved 2.2 Å away from the defect's site.", "By these energies the crystal can't form from Cl₂, H₂, N₂ and O₂ at 1000 K and 1 bar (−1.20 eV for Cl, −0.71 eV for H, −1.03 eV for N and −1.10 eV for O), so, of the growths that its competing phases allow, the one that needs the least of those gases is taken, whether or not it is the best. These energies put the crystal 8 meV per atom above its competing phases of other formulas, which is within the functional's error, so it is taken as level with them, which narrows the chemical potentials' range or fixes them.", "At a charge of −1 the defect can capture a hole from the valence-band top, which frees 2.83 eV. The energy that the atoms then give to phonons is uncertain, since before they move the captured carrier may lie partly in a band, so it isn't given, and nor is what follows from it. Any error in HSE06's gap passes into these energies. This capture is at the level (0/−1), 2.83 eV above the valence-band top and 2.43 eV below the conduction-band bottom. That isn't among the levels above, since the state at a charge of 0 misses being stable by 0.44 eV where it comes nearest. In that state, with one unpaired electron and 55% of the atoms' spin on one C, it has 2 H at 1.35 Å, where N had 2 H at 1.01 Å and 1 C at 1.34 Å (of which 1 C is now 2.30 Å away), and lies 0.6 Å off the site, and one H atom has moved 1.5 Å off its site. The hole is taken from its band's edge, though by this method it first traps itself in this crystal, by 0.77 eV, which would lower the zero-phonon line by as much.", "At a charge of −1 at least one starting structure didn't settle, or rearranged the whole cell, and is left out. It didn't settle on every site, so a lower one may have been missed.", "The supercell's shape and volume were held, and the strain around this S reaches its images, so the formation energies may be too high or too low.", "Only the nearest neighbours are listed, so longer bonds may be left out. HSE06 often makes so wide a gap too narrow, by a few tenths of an eV or, in the widest, by over 2 eV, so levels may lie further from one edge or both than is given, and one just inside the true gap may be missed. The edges' error also passes into the formation energies of charged states, and of those with a shallow or localised carrier."]}, "run_times": {"this_property": ["Our DFT code, r²SCAN single point (22 atoms, 36 k-points): 17 s on 4 vCPUs (AMD EPYC).", "Our DFT code, r²SCAN single point (22 atoms, 144 k-points): 12 s on 16 vCPUs (AMD EPYC).", "Our DFT code, r²SCAN single point with band energies, 2 runs (22 atoms, 36 k-points): 7 s (bands at 29 k-points) and 14 s (bands at 131 k-points) on 16 vCPUs (AMD EPYC).", "Our DFT code, HSE06 single point with band energies (22 atoms, 20 k-points, bands at 2 k-points): 46 s on 16 vCPUs (AMD EPYC).", "Our DFT code, r²SCAN single point with band energies (22 atoms, 96 k-points, bands at 4 k-points): 9 s on 16 vCPUs (AMD EPYC).", "Our DFT code, r²SCAN DFPT Γ-point phonons, permittivity and Born charges with their ground state (22 atoms, 36 k-points, further k-points of its own for the field's response): 41 s on 16 vCPUs (AMD EPYC).", "pydefect, finite-size charge corrections, 14 runs: 2 to 3 s each on 4 vCPUs, summing to 32 s.", "Our DFT code, r²SCAN+rVV10 single point, 4 runs (88 atoms, 1 k-point): from 22 s to 2.0 min (spin-polarised) on 4 vCPUs (Intel Xeon), summing to 4.8 min.", "Our DFT code, r²SCAN+rVV10 single point with band energies (22 atoms, 96 k-points, bands at 4 k-points): 77 s on 4 vCPUs (Intel Xeon).", "Its runs, timed or not, include those on the perfect crystal, and any on an element, but not those behind its hull of competing phases."]}}